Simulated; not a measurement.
{"formula": "GeO2", "space_group": "P4_2/mnm", "property": "vacancy", "of": {"defect": "O vacancy", "charge": 0}, "method": {"name": "r²SCAN supercell, relaxed in a fixed cell", "program": "dft", "known_error": "In 25 pure metals the vacancy's energy was 0.3 eV from the measured one on average and up to 1.1 eV off, and O's in twelve oxides 0.8 eV and up to 1.9; no alloy or metallic compound was checked, and of magnetic compounds only two oxides, whose O vacancies were 0.3 and 0.9 eV too high."}, "notes": ["It is in a supercell of 96 atoms that repeats every 10.5 Å.", "In the compound the chemical potential of O is at most its element's, and wherever it is lower, the vacancy costs less by as much.", "Only the neutral defect was calculated, though in a crystal with a gap a charged one may cost less.", "The remaining notes are on the crystal's structure and ground state.", "The gap in r²SCAN is typically 20 to 30% too narrow, by our tests."], "values": {"formation_energy_with_its_atom_put_in_its_element_eV": 5.05, "the_same_with_no_atom_moved_eV": 5.28, "element_as": "O₂ molecules", "change_of_net_moment_muB": 0.0}, "structure": {"cell": {"a": 4.411, "c": 2.87}, "sites": [["Ge", "2a", 0, 0, 0], ["O", "4f", 0.306, 0.306, 0]], "relaxed_in": "r²SCAN", "starting_structure": "a calculated one from the Materials Project"}, "ground_state": {"method": "r²SCAN", "program": "dft", "energy_above_hull_meV_per_atom": 0, "magnetic_order": "none"}, "notes_on_the_results": {"notes": ["Relaxing moves the nearest atoms: 3 Ge by between 0.11 Å inwards and 0.15 Å outwards.", "The crystal's gap in r²SCAN is 2.51 eV, and the vacancy leaves 2.0 electrons in it, about 1.0 eV above the valence band.", "A learned potential (PET-OMat) gave DFT its first guess, and found no other low minimum by pushing the atoms around this vacancy.", "The remaining notes are on the crystal's structure and ground state.", "The crystal's relaxation began in space group Pnnm with 6 atoms in the primitive cell, and ended within 0.03 Å of the higher symmetry of space group P4_2/mnm."]}, "run_times": {"this_property": ["The learned potential PET-OMat, relaxations of a supercell with a vacancy (95 atoms, 1 defect position): 70 s on 16 vCPUs (Intel Xeon).", "r²SCAN relaxation in a fixed cell, 2 runs (2×2×2 k-mesh): 25 s (96 atoms, 5 steps) and 33 s (95 atoms, 8 steps) on 16 vCPUs (AMD EPYC).", "r²SCAN single point, 4 runs (95 atoms): from 16 s (2×2×2 k-mesh) to 49 s (2×2×2 k-mesh, spin-polarised) on 16 vCPUs (AMD EPYC), summing to 2.2 min.", "r²SCAN single point, 2 runs (6 atoms): 5 s (128 k-points) and 6 s (432 k-points) on 4 vCPUs (AMD EPYC).", "Together these used 71 vCPU-minutes.", "Its runs, timed or not, include those on the perfect crystal, but not any shared ones behind its element's energy."]}}